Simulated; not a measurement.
{"formula": "Ag3CuS2", "space_group": "P1", "property": "phonon spectrum", "method": {"name": "harmonic phonons by finite displacements in r²SCAN", "program": "Our DFT code for the forces and phonopy 4.13 for the interpolation, with our own scripts for the force constants and sums", "known_error": "In our tests of r²SCAN, 11 of 136 crystals with a measured structure had an imaginary mode, and in 7 crystals whose lowest mode was at 20i to 73i cm⁻¹, VASP's lay within 9 cm⁻¹ of it."}, "notes": ["The force constants are from frozen waves at 8 distinct wavevectors, on a superlattice that is at least 9 Å across.", "The LO–TO splitting is from Born charges and ε∞ found by perturbation theory in our DFT code with r²SCAN.", "The optical frequencies at Γ are without the shift of the longitudinal modes.", "The zone's boundary is listed only where a wave doubles the cell.", "The dispersion's lines are in the reciprocal axes of the conventional cell, and run from Γ up to the wave that doubles the primitive cell. A point with * is interpolated, which is least sure for the lowest branches, and can make a real mode imaginary. At ζ = 0 the longitudinal modes have their shift for that direction. On a superlattice under 10 Å across, a low mode with * can be off by half or more, as one was in our test of HfVGe.", "A negative frequency is an imaginary one.", "Wavevectors q are in the reciprocal axes of the conventional cell.", "The remaining notes are on the crystal's structure and ground state.", "r²SCAN puts Cu's and Ag's filled d levels too high, so such a compound's gap is typically 0.6 to 1.1 eV too narrow, and can close."], "caution": "Some of these results are doubtful; see the notes after them.", "values": {"has_imaginary_modes": true, "most_imaginary_frequency_cm-1": -10, "most_imaginary_at": "q = (1/2, 1/2, 0)", "highest_frequency_cm-1": 419, "optical_frequencies_at_gamma_cm-1": [32, 39, 55, 62, 67, 81, 91, 120, 143, 207, 247, 273, 295, 360, 400], "highest_longitudinal_frequency_at_gamma_cm-1": 410, "frequencies_at_zone_boundary_cm-1": {"q = (1/2, 1/2, 0)": [-10, 14, 30, 38, 52, 68, 74, 77, 95, 116, 120, 142, 230, 258, 270, 302, 354, 407], "q = (0, 1/2, 0)": [13, 30, 40, 41, 57, 58, 66, 82, 86, 107, 117, 135, 233, 245, 267, 294, 349, 411], "q = (0, 0, 1/2)": [15, 25, 31, 38, 50, 58, 66, 79, 84, 99, 123, 147, 204, 246, 262, 308, 340, 419], "q = (0, 1/2, 1/2)": [16, 21, 36, 40, 56, 56, 65, 78, 82, 96, 106, 126, 234, 248, 275, 291, 358, 399], "q = (1/2, 0, 1/2)": [18, 24, 33, 41, 59, 65, 71, 82, 93, 106, 124, 129, 230, 240, 282, 297, 362, 403], "q = (1/2, 1/2, 1/2)": [23, 29, 41, 44, 54, 58, 68, 82, 89, 118, 130, 160, 216, 258, 265, 311, 343, 415], "q = (1/2, 0, 0)": [27, 29, 42, 48, 55, 59, 68, 74, 89, 120, 133, 147, 224, 233, 277, 303, 350, 415]}, "dispersion_cm-1": {"(ζ, 0, 0)": {"ζ = 0": [0, 0, 0, 32, 39, 57, 63, 67, 82, 95, 120, 143, 207, 248, 275, 303, 360, 403], "ζ = 1/24*": [-3, 5, 13, 32, 39, 57, 63, 67, 82, 95, 121, 143, 207, 248, 275, 303, 360, 403], "ζ = 1/8*": [10, 15, 30, 36, 40, 57, 63, 67, 84, 94, 123, 144, 209, 247, 275, 303, 358, 405], "ζ = 1/4*": [19, 26, 37, 42, 51, 56, 64, 73, 88, 101, 125, 146, 213, 243, 276, 304, 354, 409], "ζ = 3/8*": [25, 29, 41, 46, 55, 57, 65, 76, 88, 117, 126, 148, 220, 238, 276, 303, 352, 414], "ζ = 1/2": [27, 29, 42, 48, 55, 59, 68, 74, 89, 120, 133, 147, 224, 233, 277, 303, 350, 415]}, "(0, ζ, 0)": {"ζ = 0": [0, 0, 0, 33, 39, 60, 63, 67, 83, 95, 120, 143, 207, 254, 273, 298, 360, 401], "ζ = 1/24*": [-3, 6, 9, 33, 40, 60, 62, 67, 83, 95, 120, 143, 207, 254, 273, 298, 360, 401], "ζ = 1/8*": [7, 14, 24, 32, 42, 60, 62, 68, 83, 97, 120, 142, 210, 254, 272, 297, 358, 403], "ζ = 1/4*": [13, 23, 34, 38, 48, 60, 64, 70, 84, 100, 119, 139, 218, 252, 270, 296, 354, 407], "ζ = 3/8*": [14, 29, 37, 42, 55, 59, 66, 78, 85, 105, 118, 136, 227, 249, 268, 295, 351, 410], "ζ = 1/2": [13, 30, 40, 41, 57, 58, 66, 82, 86, 107, 117, 135, 233, 245, 267, 294, 349, 411]}, "(0, 0, ζ)": {"ζ = 0": [0, 0, 0, 32, 39, 58, 63, 67, 81, 91, 124, 145, 208, 247, 274, 298, 360, 408], "ζ = 1/8*": [5, 12, 24, 32, 40, 59, 62, 67, 82, 92, 124, 145, 207, 247, 271, 300, 356, 410], "ζ = 1/4*": [10, 22, 30, 36, 47, 58, 64, 68, 83, 94, 124, 146, 206, 247, 266, 304, 349, 414], "ζ = 3/8*": [14, 25, 30, 37, 51, 57, 65, 76, 84, 97, 123, 146, 205, 246, 263, 307, 342, 418], "ζ = 1/2": [15, 25, 31, 38, 50, 58, 66, 79, 84, 99, 123, 147, 204, 246, 262, 308, 340, 419]}}, "density_of_states": {"bin_width_cm-1": 25, "percent_of_modes": [7, 16, 17, 11, 8, 7, 0, 0, 3, 6, 7, 3, 3, 2, 3, 0, 5], "percent_imaginary": 0.2}, "mean_frequency_cm-1": null, "zero_point_energy_meV_per_atom": null, "vibrational_entropy_J_per_K_mol_atoms": null, "isochoric_heat_capacity_J_per_K_mol_atoms": null}, "structure": {"cell": {"a": 4.632, "b": 4.534, "c": 6.257, "alpha": 82.75, "beta": 88.94, "gamma": 74.17}, "sites": [["Ag", "1a", 0, 0, 0], ["Ag", "1a", 0.2125, 0.4953, 0.3702], ["Ag", "1a", 0.6902, 0.9573, 0.601], ["Cu", "1a", 0.5196, 0.5183, 0.9862], ["S", "1a", 0.2636, 0.753, 0.7049], ["S", "1a", 0.7805, 0.3172, 0.2732]], "relaxed_in": "r²SCAN", "starting_structure": "a calculated one from the Alexandria database"}, "ground_state": {"method": "r²SCAN", "program": "our DFT code", "energy_above_hull_meV_per_atom": 32, "magnetic_order": "none"}, "notes_on_the_results": {"notes": ["There are imaginary modes at 1 of the 8 wavevectors that were calculated. The lowest calculated mode is 10i cm⁻¹ at q = (1/2, 1/2, 0). It has 78% of its kinetic energy on Ag and 13% on Cu. Ag moves furthest. So the crystal would probably distort at 0 K, unless zero-point motion prevents it. Heat can make such a structure stable, which harmonic phonons can't show.", "The sums over the modes don't count as values, since they need every mode to be real. With every imaginary mode, which is 0.2% of all, taken as a real one of the same size, the sums over the zone give a mean frequency of 146 cm⁻¹, a zero-point energy of 27.2 meV per atom, and at 298 K an entropy of 44.0 and a heat capacity of 23.4 J/(K·mol of atoms). The lowest gap in the spectrum runs from 160 to 204 cm⁻¹.", "The remaining notes are on the crystal's structure and ground state.", "Another structure of this formula, one from the Materials Project in space group I4_1/a, lies 20 meV per atom below the crystal."]}, "run_times": {"this_property": ["Our DFT code, r²SCAN single point, 163 runs: from 13 s (6 atoms, 480 k-points) to 65 s (12 atoms, 240 k-points) on 16 vCPUs, summing to 94 min.", "Our DFT code, r²SCAN DFPT permittivity and Born charges with their ground state (6 atoms, 196 k-points, further k-points of its own for the field's response): 1.8 min on 16 vCPUs (Intel Xeon).", "phonopy, phonon spectrum and thermal properties from given force constants (6 atoms): 2 s on 4 vCPUs (Intel Xeon).", "phonopy, phonon density of states from given force constants (6 atoms): 2 s on 4 vCPUs (Intel Xeon).", "phonopy, phonon dispersion from given force constants (6 atoms): 1 s on 4 vCPUs (Intel Xeon).", "Together these used 26 vCPU-hours."]}}